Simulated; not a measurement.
{"formula": "Al2TiBr8", "space_group": "C2/c", "property": "effective masses", "method": {"name": "r²SCAN+U+rVV10 without spin–orbit coupling or phonons, as the bare bands' conductivity masses, averaged over each edge's carriers at 300 K", "program": "The DFT code and BoltzTraP2 26.3.1"}, "notes": ["A carrier's mass is the harmonic mean over directions.", "The distance to the next band is the least at one k-point, among the states within 0.1 eV of the edge.", "The moments are held in their order, which a real crystal may have lost at 300 K. Another order, even of nearly the same energy, can halve or double a heavy mass.", "Values are capped at 50 mₑ. A heavier mass is only rough, and the interpolation's noise can make it far too light.", "These masses can depend strongly on the U, and with the same U two codes differed by a quarter in one of our tests. Real carriers in such a crystal may hop as small polarons, which are left out.", "Coordinates of k are in the reciprocal axes of the conventional cell.", "The remaining notes are on the crystal's structure and ground state.", "In our tests on five chlorides and bromides, the gap in r²SCAN with a U was up to 1.5 eV too narrow.", "r²SCAN+U+rVV10 can choose the wrong magnetic order, or give one to a crystal that really has none."], "caution": "Some of these results are doubtful; see the notes after them.", "structure": {"cell": {"a": 18.126, "b": 7.93, "c": 12.481, "beta": 131.56}, "sites": [["Al", "8f", 0.0896, 0.2552, 0.0332], ["Ti", "4e", 0, 1.0095, 0.25], ["Br", "8f", 0.0709, 0.2396, 0.6887], ["Br", "8f", 0.0896, 0.2594, 0.2209], ["Br", "8f", 0.1597, 0.0066, 0.0347], ["Br", "8f", 0.1692, 0.4878, 0.0515]], "relaxed_in": "r²SCAN+U+rVV10 (U = 1.4 eV on Ti)", "starting_structure": "a calculated one from the Materials Project"}, "values": {"electron_mass_mₑ": 34, "electron_masses_by_direction_mₑ": {"along b": 15, "at 5° from a": "over 50", "at 5° from the normal to the ab plane": "over 50"}, "electron_density_of_states_mass_mₑ": 11, "effective_density_of_conduction_states_at_300_K_per_cm3": 9.8e+20, "conduction_bottom_at": "zone-boundary point k = (0, 0, 0.5)", "distance_to_the_next_conduction_band_of_its_spin_eV": 0.62, "hole_mass_mₑ": 27, "hole_masses_by_direction_mₑ": {"along b": 10, "at 18° from c": "over 50", "at 18° from the normal to the bc plane": "over 50"}, "hole_density_of_states_mass_mₑ": 14, "effective_density_of_valence_states_at_300_K_per_cm3": 1.3e+21, "valence_top_at": "zone-boundary point k = (0.5, 0.5, −0.5)", "distance_to_the_next_valence_band_of_its_spin_eV": 0.01}, "ground_state": {"method": "r²SCAN+U+rVV10", "program": "dft", "energy_above_hull_meV_per_atom": 0, "magnetic_order": "antiferromagnetic"}, "notes_on_the_results": {"notes": ["Electrons, whose edge lies at the zone-boundary point k = (0, 0, 0.5): 15.2 mₑ along b, 53 at 5° from a and 470 at 5° from the normal to the ab plane, with a harmonic mean of 34.5. Their density-of-states mass, with all bands and valleys, is 11.5 mₑ. At the edge's own wavevector, the next band of its spin lies 0.83 eV higher. Among the states within 0.1 eV of the edge, that vertical distance falls to about 0.62 eV.", "Holes, whose edge lies at the zone-boundary point k = (0.5, 0.5, −0.5): 9.98 mₑ along b, 140 at 18° from c and 540 at 18° from the normal to the bc plane, with a harmonic mean of 27.4. Their density-of-states mass, with all bands and valleys, is 14.0 mₑ. At the edge's own wavevector, the next band of its spin lies 0.10 eV lower. Among the states within 0.1 eV of the edge, that vertical distance falls to about 0.01 eV."], "on_the_method": {"known_error": "We have no test on magnets or on bands as narrow as its electrons' and holes', whose masses depend strongly on the functional and the U, and whose real carriers often hop as small polarons."}}, "run_times": {"this_property": ["r²SCAN+U+rVV10 single point with band energies, 4 runs (22 atoms, 60 k-points, spin-polarised): from 47 s (bands at 32 k-points) to 3.4 min (bands at 320 k-points) on 16 vCPUs (AMD EPYC), summing to 7.3 min.", "BoltzTraP2, band interpolation and Boltzmann transport (22 atoms, 6 bands, 32 irreducible k-points): 4 s on 4 vCPUs (AMD EPYC).", "Together these used 2.0 vCPU-hours."]}}